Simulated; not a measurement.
{"formula": "Y2ScSn2", "space_group": "P4/mbm", "property": "orbital make-up of the electronic states", "method": {"name": "r²SCAN, with Löwdin's projections of the states", "program": "our DFT code", "known_error": "In our tests on 61 crystals, our DFT code and VASP agreed within 0.05 eV on a centre and 1 point on a share nine times in ten, but another choice of orbitals often changes a share by 10 to 60% of itself, and typically moves a centre by 0.1 eV, or by 0.3 for an early metal's d and 0.7 for a metal's p."}, "notes": ["Our DFT code projects the states on free atoms' orbitals, made orthogonal by Löwdin's method, and our own script averages over energy, so counts and shares are approximate.", "A shell's centre is the mean energy of the middle 80% of its filled states, over all its element's atoms, and its marks are the means around their 10% and 90% points. Its count includes its share of the bonds, so a formally empty shell has one too.", "Energies are from the Fermi level, and states are counted down to −17 eV. A shell may have gaps between its marks, so its centre is a mean and needn't be a level. Weight in a distant band can pull a mark far out, and the centre too.", "Densities of states are of both spins, and are converged to about 5%, except beside narrow peaks and in dips. Those at the Fermi level are averaged over about 0.1 eV, so beside a steep edge they take in its tail.", "The rest of the states lies in shells that aren't named, such as most elements' outer s, or in no orbital, as between the atoms. Most metals' empty p shells aren't projected on, so their neighbours' counts and shares take in part of that weight.", "The d shells of Y and Sc are wide enough to take in part of the neighbours' states, so their weight in the filled states and at the Fermi level can be too high.", "These states are calculated without spin–orbit coupling, which would split Sn 5p."], "caution": "The crystal's structure or ground state is in some doubt; see the notes after the results.", "structure": {"cell": {"a": 7.75, "c": 4.481}, "sites": [["Y", "4g", 0.1709, 0.6709, 0], ["Sc", "2b", 0, 0, 0.5], ["Sn", "4h", 0.3653, 0.8653, 0.5]], "relaxed_in": "r²SCAN", "starting_structure": "a calculated one from the Alexandria database"}, "values": {"filled_shells": {"Y 4d": {"electrons_per_atom": 2.1, "centre_eV": -1.76, "lower_mark_eV": -5.8, "upper_mark_eV": -0.3}, "Sc 3d": {"electrons_per_atom": 1.6, "centre_eV": -1.22, "lower_mark_eV": -4.1, "upper_mark_eV": -0.1}, "Sn 5s": {"electrons_per_atom": 1.3, "centre_eV": -7.67, "lower_mark_eV": -8.9, "upper_mark_eV": -5.4}, "Sn 5p": {"electrons_per_atom": 3.2, "centre_eV": -2.36, "lower_mark_eV": -4.4, "upper_mark_eV": -1.0}}, "states_at_the_fermi_level_per_eV_per_atom": 0.75, "mean_states_per_eV_per_atom_in_ranges_from_the_fermi_level": {"−1.5 to 0 eV": 0.66, "−0.3 to 0 eV": 0.63, "0 to 0.3 eV": 0.78, "0 to 1.5 eV": 0.75}, "shares_at_the_fermi_level_percent": {"Y 4d": 41, "Sc 3d": 36, "Sn 5p": 16, "Sn 5s": 1, "the rest": 7}, "states_at_the_fermi_level_per_eV_per_atom_of_its_element": {"Y 4d": 0.77, "Sc 3d": 1.35, "Sn 5s": 0.019, "Sn 5p": 0.3}}, "ground_state": {"method": "r²SCAN", "program": "our DFT code", "energy_above_hull_meV_per_atom": 61, "magnetic_order": "ferromagnetic", "kind_of_order_is_decided_in_this_method": false}, "notes_on_the_results": {"notes": ["Within 1.5 eV of the Fermi level the density of states, per eV and atom and averaged over about 0.1 eV, is highest (1.17) at −0.65 eV. It stays above half of that from −0.78 to −0.43 eV. Within 1.5 eV of the Fermi level it is lowest (0.20) at −0.90 eV.", "The remaining notes are on the crystal's structure and ground state.", "The magnetic order is undecided, since the lowest states are too close to rank with confidence. DFT often gives a metal weak moments that the real one lacks, so this one's may not be real."]}, "run_times": {"this_property": ["Our DFT code, r²SCAN single point with density of states (10 atoms, 200 k-points, 1,215-point k-mesh for the density of states, spin-polarised): 60 s on 16 vCPUs (AMD EPYC)."]}}